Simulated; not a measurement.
{"formula": "Zn2SnSiP4", "space_group": "I-4", "property": "point defect", "of": {"defect": "V on Sn's site"}, "method": {"name": "r²SCAN supercell at one k-point, searched from several starting structures in PBEsol, corrected for its size, and set against HSE06's band edges", "program": "VASP 6.6.1, with our DFT code for the band edges and the permittivity, and pydefect 0.10.1 for the correction", "known_error": "Twenty-nine levels of Ti to Cu, nearly all in tetrahedral semiconductors, were 0.2 eV from measured ones on average, but both in gaps of over 3.5 eV were 0.8 too high; formation energies were 0.5 eV off for Schottky and Frenkel pairs, nearly all in halides, and a like calculation of neutral oxygen vacancies was 0.8 eV off."}, "notes": ["Where V has a partly filled d or f shell, its levels are less sure, since r²SCAN misplaces such a shell.", "The remaining notes are on the crystal's structure and ground state.", "The gap in r²SCAN is typically 20 to 30% too narrow, by our tests."], "caution": "Some of these results are doubtful; see the notes after them.", "structure": {"cell": {"a": 5.512, "c": 10.9}, "sites": [["Zn", "2a", 0, 0, 0], ["Zn", "2c", 0, 0.5, 0.25], ["Sn", "2b", 0, 0, 0.5], ["Si", "2d", 0, 0.5, 0.75], ["P", "8g", 0.2284, 0.2482, 0.8667]], "relaxed_in": "r²SCAN", "starting_structure": "a calculated one from the Open Quantum Materials Database"}, "values": {"host_band_gap_eV": 1.95, "stable_charges": [1, 0, -1], "transition_levels": [{"charges": "+1/0", "above_valence_band_eV": 0.07, "below_conduction_band_eV": 1.88}, {"charges": "0/-1", "above_valence_band_eV": 0.74, "below_conduction_band_eV": 1.2}], "formation_energy_with_fermi_level_at_valence_band_top_eV": {"+1": 1.4, "0": 1.48, "-1": 2.22, "-2": 4.45}, "formation_energy_with_fermi_level_in_mid_gap_eV": 1.24, "growth_for_these_energies": {"favours_the_defect": "most", "chemical_potentials_from_elements_at_0_K_eV": {"V": -1.44, "Sn": -0.1}, "in_equilibrium_with": ["the phases into which the crystal would decompose, in its place", "solid ZnSnP₂ from the Materials Project", "solid VP from the Materials Project", "solid ZnP₂ from the Materials Project", "solid Zn₃P₂ from the Materials Project"]}, "unpaired_electrons": {"+1": 0, "0": 1, "-1": 2}, "capture_of_a_carrier": {"charge_before": 0, "captures": "electron", "zero_phonon_line_eV": 1.2, "relaxation_energy_eV": 0.15, "mean_phonon_energy_meV": 37, "huang_rhys_factor": 4.0, "classical_barrier_to_nonradiative_capture_eV": 1.85, "emission_peak_if_radiative_eV": 1.05, "emission_width_at_300_K_eV": 0.22}}, "ground_state": {"method": "r²SCAN", "program": "our DFT code", "energy_above_hull_meV_per_atom": 9, "magnetic_order": "none"}, "notes_on_the_results": {"notes": ["Charges from +1 to −3 were calculated, in a supercell of 48 atoms whose images lie 10.3 Å apart. There, at one mean-value k-point, away from Γ, VASP relaxed 26 defect structures with PBEsol, and then, with r²SCAN, the best at each charge that the defect held. A relaxation stops, often at its first step in the second functional, once it is predicted to gain under 4 meV more in the first or 8 meV in the second, and that gain is counted. One that runs out of steps may have up to 50 meV left. The size correction (after Kumagai and Oba) uses a static permittivity of 12.1.", "Aligned by the mean electrostatic potential, HSE06's valence-band top lies 0.30 eV below r²SCAN's, and its conduction-band bottom 0.17 eV above r²SCAN's, whose gap is 1.48 eV with the supercell's settings. These values leave out spin–orbit coupling, which narrows the ground state's gap by 0.02 eV. Unless it is said below, a deep level stays put while those edges move, so its depth changes by that edge's shift.", "At a charge of +1, it has 4 P at 2.31 Å, where Sn had 4 P at 2.51 Å. At a charge of 0, with one unpaired electron and 79% of the atoms' spin on one V, it has 4 P at 2.34 Å, where Sn had 4 P at 2.51 Å. At a charge of −1, with two unpaired electrons and 87% of the atoms' spin on one V, it has 4 P at 2.38 Å, where Sn had 4 P at 2.51 Å.", "These energies put the crystal 9 meV per atom above its competing phases of other formulas, which is within the functional's error, so it is taken as level with them, which narrows the chemical potentials' range or fixes them.", "At a charge of 0 the defect can capture an electron from the conduction-band bottom, which frees 1.20 eV. The atoms then move, by 1.1 amu^½ Å in mass-weighted distance, and give 0.15 eV to phonons, so the emission peaks at 1.05 eV. Of that relaxation, 0.04 eV is the correction for the cell's size, mostly for the ions' polarisation beyond it. The motion and its forces are only those within the cell. By the forces that set off that motion, the phonons' mean energy is 37 meV, and so the Huang–Rhys factor is 4.0. That makes the band 0.18 eV wide at half its height in the cold, and 0.22 eV at 300 K. The two states' parabolas cross 1.8 eV up, which is the classical barrier to capture without light. Any error in HSE06's gap passes into these energies. Stiff modes rule the phonons' mean energy, so the Huang–Rhys factor is a lower bound. This isn't the light of a transition within V's own d or f shells, which wasn't calculated. In our tests in GaN, this method's emission peaks were 0.15 to 0.9 eV too low.", "With the Fermi level at the valence-band top, the formation energy is 7.38 eV at a charge of −3. By these runs that charge is never stable, and in a larger cell the defect may not keep it.", "The level (+1/0) lies inside r²SCAN's own valence band, and would leave the gap if it moved with that edge to HSE06's. The level (+1/0) lies so near the valence-band top that the charge +1 may not be stable. Only the nearest neighbours are listed, so longer bonds may be left out."]}, "run_times": {"this_property": ["Our DFT code, r²SCAN single point (8 atoms, 4×4×4 k-mesh): 6 s on 4 vCPUs (Intel Xeon 6975P-C).", "Our DFT code, HSE06 single point with band energies (8 atoms, 5×5×5 k-mesh, bands at 6 k-points): 51 s on 16 vCPUs (AMD EPYC).", "Our DFT code, r²SCAN single point with band energies (8 atoms, 128 k-points, bands at 4 k-points): 5 s on 4 vCPUs (Intel Xeon 6975P-C).", "Our DFT code, r²SCAN DFPT Γ-point phonons, permittivity and Born charges with their ground state (8 atoms, 5×5×5 k-mesh, further k-points of its own for the field's response): 18 s on 16 vCPUs (AMD EPYC).", "pydefect, finite-size charge corrections, 29 runs: 2 to 3 s each on 4 vCPUs (AMD EPYC), summing to 67 s.", "Its runs, timed or not, include those on the perfect crystal, and any on an element, but not those behind its hull of competing phases."]}}